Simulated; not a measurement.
{"formula": "(N2H6)(HPO3F)2", "space_group": "C2/c", "property": "orbital make-up of the electronic states", "method": {"name": "r²SCAN+rVV10, with Löwdin's projections of the states", "program": "our DFT code", "known_error": "In our tests on 61 crystals, our DFT code and VASP agreed within 0.05 eV on a centre and 1 point on a share nine times in ten, but another choice of orbitals often changes a share by 10 to 60% of itself, and typically moves a centre by 0.1 eV, or by 0.3 for an early metal's d and 0.7 for a metal's p."}, "notes": ["Our DFT code projects the states on free atoms' orbitals, made orthogonal by Löwdin's method, and our own script averages over energy, so counts and shares are approximate.", "A shell's centre is the mean energy of the middle 80% of its filled states, over all its element's atoms, and its marks are the means around their 10% and 90% points. Its count includes its share of the bonds, so a formally empty shell has one too.", "What a shell has below the lowest energy that is counted, as in the 2s bands of N, O and F, is left out, so its count can be short.", "Energies are from the valence-band top, and states are counted down to −12 eV. A shell may have gaps between its marks, so its centre is a mean and needn't be a level. Weight in a distant band can pull a mark far out, and the centre too.", "The shares of the highest filled and the lowest empty state are means over any states that are degenerate with them. Those within 0.3 eV can differ, since a flatter band nearby can outweigh that state.", "The remaining notes are on the crystal's structure and ground state.", "In a crystal of molecules, the gap in r²SCAN+rVV10 was typically 35 to 45% narrower than by G₀W₀ in our tests."], "caution": "Some of these results are doubtful; see the notes after them.", "values": {"filled_shells": {"N 2p": {"electrons_per_atom": 3.8, "centre_eV": -6.55, "lower_mark_eV": -8.6, "upper_mark_eV": -2.2}, "H 1s": {"electrons_per_atom": 0.4, "centre_eV": -6.96, "lower_mark_eV": -8.9, "upper_mark_eV": -4.2}, "P 3p": {"electrons_per_atom": 1.1, "centre_eV": -4.82, "lower_mark_eV": -7.7, "upper_mark_eV": -1.7}, "O 2p": {"electrons_per_atom": 5.0, "centre_eV": -2.28, "lower_mark_eV": -6.7, "upper_mark_eV": -0.3}, "F 2p": {"electrons_per_atom": 5.5, "centre_eV": -4.61, "lower_mark_eV": -7.5, "upper_mark_eV": -2.3}}, "shares_within_0.3_eV_of_the_valence_band_top_percent": {"O 2p": 89, "N 2p": 5, "F 2p": 3, "P 3p": 1, "the rest": 2}, "shares_within_0.3_eV_of_the_conduction_band_bottom_percent": {"H 1s": 36, "N 2p": 3, "O 2p": 3, "P 3p": 1, "F 2p": 1, "the rest": 56}, "shares_of_the_highest_filled_state_percent": {"O 2p": 87, "N 2p": 10, "F 2p": 1, "P 3p": 1, "the rest": 2}, "shares_of_the_lowest_empty_state_percent": {"H 1s": 39, "O 2p": 2, "N 2p": 2, "F 2p": 1, "P 3p": 1, "the rest": 56}}, "structure": {"cell": {"a": 13.726, "b": 6.985, "c": 7.958, "beta": 95.73}, "sites": [["N", "8f", 0.0526, 0.1638, 0.2567], ["H", "8f", 0.0765, 0.294, 0.2098], ["H", "8f", 0.0774, 0.0484, 0.1864], ["H", "8f", 0.0797, 0.1499, 0.3856], ["H", "8f", 0.1134, 0.378, 0.9551], ["P", "8f", 0.1385, 0.3107, 0.6889], ["O", "8f", 0.1118, 0.1371, 0.5838], ["O", "8f", 0.1046, 0.4987, 0.1196], ["O", "8f", 0.1107, 0.2711, 0.8702], ["F", "8f", 0.2535, 0.3199, 0.712]], "relaxed_in": "r²SCAN+rVV10", "starting_structure": "a measured one from the Crystallography Open Database"}, "ground_state": {"method": "r²SCAN+rVV10", "program": "our DFT code", "energy_above_hull_meV_per_atom": 63, "magnetic_order": "none"}, "notes_on_the_results": {"notes": ["The rest of the states lies in shells that aren't named, such as most elements' outer s, or in no orbital, as between the atoms. At the conduction-band bottom it is so large that the named shells are a poor description."]}, "run_times": {"this_property": ["Our DFT code, r²SCAN+rVV10 single point with density of states (40 atoms, 4×4×4 k-mesh, 567-point k-mesh for the density of states): 59 s on 16 vCPUs (AMD EPYC)."]}}